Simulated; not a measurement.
{"material": "amorphous P₀.₇Sc₀.₃O₂.₂ on InGaP₂", "family": "amorphous insulators on silicon, germanium and other cubic channels", "design": {"channel": "InGaP2", "host": "P", "guest": "Sc", "share": 0.3, "nitrogen": 0}, "what": "one periodic stack of amorphous P₀.₇Sc₀.₃O₂.₂ and InGaP₂(001), with two interfaces", "formula": "Ga24In24Sc13O109P71", "method": "A stack is periodic, with two abrupt interfaces on InGaP₂(001), and has no native oxide, interlayer, hydrogen or fixed charge. Both of the channel's faces end in Ga and In. The insulator has just enough extra anions to take the electrons of the faces' cut bonds. The channel is an unstrained, ordered cell of eight atoms, and not a random alloy. The insulator was melted and quenched between the faces by the learned potential PET-MAD, with every mass set to 25 u, under restraints that keep the channel whole, its back bonds free of anions, the anions apart and the film unpolarised. Then r²SCAN relaxed it for up to about eight steps at one k-point, with the channel's inner planes held, and lined up the two sides by the potentials at their atoms. The insulator's edges are medians over 5 cells of the glass alone, which PET-MAD quenched and r²SCAN relaxed. They are from PBE0 with 1/ε∞ of exact exchange, in one snapshot of PET-MAD's zero-point and 300 K vibrations. The channel's edges are HSE06's at r²SCAN's lattice, with the valence edge raised as spin–orbit coupling raises r²SCAN's. The code is our DFT code, but for the channel's lattice and spin–orbit shift and the glass's ε∞, which are VASP's.", "check_against_measurements": {"summary": "This method failed its check, against internal photoemission from one group on 12 channels and photoemission from seven groups on silicon. Between channels, a change in the insulator's conduction edge over the channel's valence edge was 0.68 eV off (root mean square), where 0.5 was allowed and predicting no change gives 0.70. A change of insulator was 0.69 eV off for electrons, against 0.64, and 0.87 for holes, against 0.92. Without silica, both were about twice as far off as predicting no change. Against internal photoemission, the conduction edges of insulators other than silica lay 0.5 eV too low on silicon, on average, and 0.5 eV too high on germanium. Barriers for holes were 0.7 eV too high on average, and Al₂O₃'s and HfO₂'s on silicon 0.9 to 2.3 eV too high. Nine of the alloy channels weren't compared, SiGe among them. The channel's gap, which the barrier for electrons subtracts, is unchecked, as are the density, the permittivity and the bonds.", "properties": {}}, "caveats": ["The potential feels no long-range field, and it sets where the ions near the interface end up, and so the interface's dipole. Melting eight pairs again in r²SCAN moved their mean barriers by up to 0.7 eV, and the standard errors leave that out.", "A stack has a gap if r²SCAN gives it over 0.3 eV at its one k-point. The others are averaged in, and the mean is unsound if they are the majority.", "By our own rule, a cell is partly crystallised if its cations' strongest Bragg peak is over half a perfect crystal's. Glassy ones have 0.15 to 0.4 of it, and some lie between.", "The hybrid's gaps of these glasses can miss those of real films by about 2 eV either way. Silica's is 9.9 eV against a measured 8.9 (Afanas'ev and Stesmans, 2000)."], "this_stack": {"electron_barrier_ev": 3.898, "hole_barrier_ev": 3.442, "r2scan_gap_at_one_k_point_ev": 1.959}, "mean_of_all_stacks": {"electron_barrier_ev": 3.715, "hole_barrier_ev": 3.619, "percent_with_a_gap": 80.0}, "partly_crystallised": false, "strongest_bragg_peak_of_the_cations": 0.291, "mean_atom_of_the_channel_faces": {"bonds_to_insulator_anions": 2.562, "bonds_to_insulator_cations": 0.188, "bonds_along_the_face": 0.0, "share_with_under_four_bonds": 0.0}, "largest_force_left_ev_angstrom": 0.451, "quench_ps": 13.8, "structure_from_learned_potential": {"lattice_angstrom": [[11.355, 0.0, 0.0], [0.0, 11.355, 0.0], [0.0, 0.0, 37.78]], "sites_fractional": [["Ga", 0.0428, 0.008, 0.3742], ["In", 0.2495, 0.2386, 0.3875], ["Ga", 0.0031, 0.4979, 0.3651], ["In", 0.2409, 0.7186, 0.3877], ["Ga", 0.4976, 0.013, 0.3646], ["In", 0.7537, 0.2352, 0.3842], ["Ga", 0.5179, 0.511, 0.3779], ["In", 0.7659, 0.7558, 0.3733], ["P", 0.1224, 0.362, 0.3383], ["P", 0.3745, 0.1426, 0.3347], ["P", 0.1237, 0.8565, 0.3396], ["P", 0.388, 0.6293, 0.3426], ["P", 0.6249, 0.3729, 0.3427], ["P", 0.8965, 0.1277, 0.3403], ["P", 0.6209, 0.876, 0.3356], ["P", 0.8834, 0.6275, 0.3322], ["Ga", 0.9999, 0.2512, 0.3002], ["In", 0.2485, 0.9979, 0.3013], ["Ga", 0.0035, 0.7548, 0.2989], ["In", 0.2529, 0.5, 0.3023], ["Ga", 0.5018, 0.2561, 0.3009], ["In", 0.7593, 0.0078, 0.3007], ["Ga", 0.5002, 0.7511, 0.3007], ["In", 0.7436, 0.4944, 0.2997], ["P", 0.1144, 0.125, 0.263], ["P", 0.3856, 0.375, 0.263], ["P", 0.1144, 0.625, 0.263], ["P", 0.3856, 0.875, 0.263], ["P", 0.6144, 0.125, 0.263], ["P", 0.8856, 0.375, 0.263], ["P", 0.6144, 0.625, 0.263], ["P", 0.8856, 0.875, 0.263], ["Ga", 0.0, 0.0, 0.2254], ["In", 0.25, 0.25, 0.2254], ["Ga", 0.0, 0.5, 0.2254], ["In", 0.25, 0.75, 0.2254], ["Ga", 0.5, 0.0, 0.2254], ["In", 0.75, 0.25, 0.2254], ["Ga", 0.5, 0.5, 0.2254], ["In", 0.75, 0.75, 0.2254], ["P", 0.1144, 0.375, 0.1878], ["P", 0.3856, 0.125, 0.1878], ["P", 0.1144, 0.875, 0.1878], ["P", 0.3856, 0.625, 0.1878], ["P", 0.6144, 0.375, 0.1878], ["P", 0.8856, 0.125, 0.1878], ["P", 0.6144, 0.875, 0.1878], ["P", 0.8856, 0.625, 0.1878], ["Ga", 0.0, 0.25, 0.1503], ["In", 0.25, 0.0, 0.1503], ["Ga", 0.0, 0.75, 0.1503], ["In", 0.25, 0.5, 0.1503], ["Ga", 0.5, 0.25, 0.1503], ["In", 0.75, 0.0, 0.1503], ["Ga", 0.5, 0.75, 0.1503], ["In", 0.75, 0.5, 0.1503], ["P", 0.1144, 0.125, 0.1127], ["P", 0.3856, 0.375, 0.1127], ["P", 0.1144, 0.625, 0.1127], ["P", 0.3856, 0.875, 0.1127], ["P", 0.6144, 0.125, 0.1127], ["P", 0.8856, 0.375, 0.1127], ["P", 0.6144, 0.625, 0.1127], ["P", 0.8856, 0.875, 0.1127], ["Ga", 0.0023, 0.9998, 0.0767], ["In", 0.2607, 0.2424, 0.0744], ["Ga", 0.9984, 0.5008, 0.0777], ["In", 0.2521, 0.7515, 0.075], ["Ga", 0.503, 0.9997, 0.0752], ["In", 0.7411, 0.2576, 0.0738], ["Ga", 0.4959, 0.5022, 0.0742], ["In", 0.7533, 0.7453, 0.0757], ["P", 0.114, 0.373, 0.0432], ["P", 0.4016, 0.1267, 0.0335], ["P", 0.1254, 0.888, 0.037], ["P", 0.3829, 0.6273, 0.0352], ["P", 0.6113, 0.3888, 0.0344], ["P", 0.8789, 0.1154, 0.0415], ["P", 0.6121, 0.8673, 0.0407], ["P", 0.8891, 0.6194, 0.0392], ["Ga", 0.9922, 0.25, 0.0101], ["In", 0.279, 0.9861, 0.9969], ["Ga", 0.9899, 0.7714, 0.0075], ["In", 0.2119, 0.5202, 0.0041], ["Ga", 0.5217, 0.25, 0.9933], ["In", 0.7521, 0.9847, 0.0033], ["Ga", 0.5242, 0.7281, 0.9972], ["In", 0.7524, 0.5121, 0.9944], ["O", 0.5969, 0.1073, 0.3925], ["P", 0.0352, 0.8727, 0.8995], ["O", 0.0822, 0.1554, 0.981], ["P", 0.9939, 0.4008, 0.8452], ["P", 0.1575, 0.1629, 0.9471], ["P", 0.7737, 0.4362, 0.8038], ["O", 0.7892, 0.9935, 0.8124], ["O", 0.0725, 0.6248, 0.3969], ["O", 0.3161, 0.4815, 0.9615], ["O", 0.0854, 0.1621, 0.9141], ["O", 0.0752, 0.5914, 0.9154], ["O", 0.3271, 0.5583, 0.8373], ["O", 0.2156, 0.8536, 0.4237], ["O", 0.9686, 0.5886, 0.7817], ["O", 0.9122, 0.4966, 0.4087], ["Sc", 0.9244, 0.1625, 0.8882], ["O", 0.6729, 0.3589, 0.821], ["O", 0.5479, 0.6695, 0.8871], ["O", 0.3932, 0.9311, 0.3936], ["O", 0.5379, 0.9146, 0.6902], ["O", 0.3097, 0.4338, 0.4708], ["O", 0.4922, 0.0837, 0.5494], ["O", 0.0901, 0.676, 0.9778], ["P", 0.8293, 0.4494, 0.5382], ["P", 0.7674, 0.2767, 0.9599], ["O", 0.4435, 0.304, 0.9523], ["P", 0.5741, 0.2718, 0.805], ["O", 0.8225, 0.7545, 0.7703], ["O", 0.4499, 0.982, 0.7484], ["O", 0.2932, 0.7137, 0.5759], ["O", 0.2864, 0.8577, 0.628], ["O", 0.5027, 0.675, 0.8134], ["O", 0.7781, 0.5077, 0.5734], ["O", 0.977, 0.9781, 0.8774], ["O", 0.5681, 0.7943, 0.7467], ["Sc", 0.3918, 0.5998, 0.546], ["P", 0.6038, 0.7367, 0.4304], ["O", 0.564, 0.2838, 0.7655], ["Sc", 0.3942, 0.9552, 0.6631], ["O", 0.3227, 0.0555, 0.6984], ["O", 0.4181, 0.6811, 0.5004], ["O", 0.4559, 0.2901, 0.8212], ["O", 0.0811, 0.231, 0.4135], ["O", 0.409, 0.2546, 0.4975], ["P", 0.6755, 0.7138, 0.8764], ["O", 0.9033, 0.342, 0.5424], ["O", 0.9813, 0.3301, 0.8785], ["P", 0.3314, 0.3683, 0.9407], ["O", 0.5503, 0.115, 0.4576], ["O", 0.2538, 0.0711, 0.9495], ["O", 0.5929, 0.3726, 0.5848], ["O", 0.7448, 0.0543, 0.872], ["O", 0.4729, 0.6704, 0.9507], ["O", 0.0894, 0.9069, 0.9333], ["O", 0.2125, 0.6116, 0.7246], ["O", 0.2665, 0.0217, 0.5181], ["O", 0.4937, 0.0638, 0.9435], ["O", 0.6228, 0.7143, 0.4723], ["O", 0.0071, 0.153, 0.4728], ["O", 0.1816, 0.9099, 0.5703], ["P", 0.4849, 0.868, 0.7252], ["Sc", 0.4265, 0.073, 0.4931], ["O", 0.2005, 0.4397, 0.7702], ["P", 0.3225, 0.0456, 0.7397], ["O", 0.3196, 0.0293, 0.4502], ["P", 0.4511, 0.72, 0.9147], ["O", 0.4167, 0.2221, 0.4144], ["O", 0.2035, 0.3024, 0.5146], ["O", 0.6756, 0.1923, 0.9787], ["P", 0.3228, 0.3512, 0.5049], ["P", 0.9843, 0.1626, 0.4326], ["O", 0.9989, 0.6146, 0.4617], ["O", 0.7084, 0.3933, 0.9506], ["O", 0.8926, 0.6083, 0.953], ["Sc", 0.3747, 0.3424, 0.7662], ["O", 0.672, 0.8406, 0.4177], ["P", 0.4914, 0.77, 0.4812], ["P", 0.2086, 0.4778, 0.7296], ["O", 0.3241, 0.1652, 0.7567], ["O", 0.1165, 0.5766, 0.5168], ["O", 0.8487, 0.197, 0.8367], ["O", 0.3043, 0.6997, 0.7878], ["O", 0.0405, 0.34, 0.8131], ["O", 0.8376, 0.3768, 0.7742], ["P", 0.0214, 0.5291, 0.4951], ["O", 0.2299, 0.9587, 0.7517], ["O", 0.4237, 0.5084, 0.7793], ["Sc", 0.2161, 0.7711, 0.75], ["P", 0.4258, 0.0413, 0.5806], ["O", 0.4739, 0.8584, 0.9152], ["O", 0.4011, 0.9017, 0.5726], ["O", 0.3196, 0.3998, 0.9017], ["Sc", 0.8222, 0.8945, 0.8565], ["O", 0.067, 0.5144, 0.8533], ["O", 0.768, 0.621, 0.8835], ["O", 0.0905, 0.1089, 0.5507], ["P", 0.6396, 0.4677, 0.5634], ["O", 0.9264, 0.7479, 0.8273], ["O", 0.2804, 0.6101, 0.4328], ["Sc", 0.2409, 0.5477, 0.8805], ["O", 0.6333, 0.149, 0.8179], ["P", 0.5143, 0.9384, 0.9493], ["O", 0.6278, 0.2922, 0.423], ["P", 0.5422, 0.1888, 0.4241], ["O", 0.6859, 0.7677, 0.8393], ["Sc", 0.0151, 0.4291, 0.7658], ["O", 0.0463, 0.7882, 0.7704], ["O", 0.0577, 0.4653, 0.9699], ["O", 0.8641, 0.3179, 0.9869], ["O", 0.0183, 0.4039, 0.4825], ["O", 0.454, 0.4772, 0.4217], ["Sc", 0.0386, 0.2509, 0.5137], ["O", 0.368, 0.8116, 0.7135], ["O", 0.0859, 0.434, 0.7169], ["P", 0.2854, 0.9665, 0.4168], ["O", 0.6737, 0.6733, 0.9808], ["P", 0.9616, 0.6155, 0.4217], ["O", 0.872, 0.8529, 0.9832], ["O", 0.3341, 0.6892, 0.8995], ["O", 0.3625, 0.438, 0.5336], ["O", 0.7007, 0.8224, 0.8994], ["P", 0.9422, 0.7213, 0.7858], ["O", 0.2478, 0.4122, 0.4068], ["O", 0.8655, 0.2234, 0.4272], ["O", 0.3167, 0.4091, 0.7173], ["O", 0.4673, 0.7637, 0.4386], ["O", 0.2214, 0.2883, 0.9511], ["O", 0.9771, 0.0329, 0.4178], ["O", 0.7168, 0.5512, 0.7953], ["P", 0.3225, 0.484, 0.4319], ["O", 0.6218, 0.6345, 0.4042], ["O", 0.8806, 0.72, 0.4177], ["O", 0.0976, 0.7859, 0.8746], ["O", 0.5647, 0.5775, 0.5574], ["P", 0.0264, 0.5816, 0.9531], ["O", 0.2059, 0.0483, 0.3926], ["O", 0.8912, 0.5467, 0.5157], ["P", 0.7548, 0.1031, 0.8335], ["P", 0.2877, 0.8389, 0.5888], ["O", 0.4933, 0.8915, 0.4948], ["O", 0.2927, 0.0943, 0.5802], ["Sc", 0.7819, 0.7634, 0.9469], ["O", 0.4645, 0.0473, 0.6184], ["O", 0.9141, 0.7976, 0.9047], ["P", 0.3901, 0.6091, 0.804], ["O", 0.6984, 0.427, 0.5245], ["O", 0.6439, 0.9058, 0.9586], ["O", 0.4347, 0.8814, 0.9793], ["Sc", 0.964, 0.655, 0.872], ["P", 0.2013, 0.0391, 0.5519], ["O", 0.8633, 0.4558, 0.8366], ["Sc", 0.6537, 0.7133, 0.787], ["O", 0.8241, 0.2068, 0.9303]]}, "structure_after_r2scan": {"lattice_angstrom": [[11.355, 0.0, 0.0], [0.0, 11.355, 0.0], [0.0, 0.0, 37.78]], "sites_fractional": [["Ga", 0.0417, 0.004, 0.3732], ["In", 0.2507, 0.2325, 0.3873], ["Ga", 0.0007, 0.4956, 0.3642], ["In", 0.2385, 0.7105, 0.3888], ["Ga", 0.4979, 0.0098, 0.3649], ["In", 0.7556, 0.2344, 0.3852], ["Ga", 0.5161, 0.5056, 0.3792], ["In", 0.7656, 0.7527, 0.3742], ["P", 0.1198, 0.3568, 0.3386], ["P", 0.3751, 0.14, 0.3348], ["P", 0.1223, 0.8502, 0.3398], ["P", 0.3877, 0.6258, 0.3433], ["P", 0.6235, 0.3689, 0.3435], ["P", 0.8969, 0.1267, 0.3403], ["P", 0.6208, 0.8727, 0.3362], ["P", 0.8823, 0.6268, 0.3321], ["Ga", 0.9991, 0.2499, 0.2997], ["In", 0.2461, 0.995, 0.3016], ["Ga", 0.0026, 0.7533, 0.2985], ["In", 0.2509, 0.4975, 0.3029], ["Ga", 0.5013, 0.2542, 0.3007], ["In", 0.7577, 0.006, 0.3009], ["Ga", 0.4989, 0.7488, 0.3009], ["In", 0.7413, 0.4921, 0.3], ["P", 0.1144, 0.125, 0.263], ["P", 0.3856, 0.375, 0.263], ["P", 0.1144, 0.625, 0.263], ["P", 0.3856, 0.875, 0.263], ["P", 0.6144, 0.125, 0.263], ["P", 0.8856, 0.375, 0.263], ["P", 0.6144, 0.625, 0.263], ["P", 0.8856, 0.875, 0.263], ["Ga", 0.0, 0.0, 0.2254], ["In", 0.25, 0.25, 0.2254], ["Ga", 0.0, 0.5, 0.2254], ["In", 0.25, 0.75, 0.2254], ["Ga", 0.5, 0.0, 0.2254], ["In", 0.75, 0.25, 0.2254], ["Ga", 0.5, 0.5, 0.2254], ["In", 0.75, 0.75, 0.2254], ["P", 0.1144, 0.375, 0.1878], ["P", 0.3856, 0.125, 0.1878], ["P", 0.1144, 0.875, 0.1878], ["P", 0.3856, 0.625, 0.1878], ["P", 0.6144, 0.375, 0.1878], ["P", 0.8856, 0.125, 0.1878], ["P", 0.6144, 0.875, 0.1878], ["P", 0.8856, 0.625, 0.1878], ["Ga", 0.0, 0.25, 0.1503], ["In", 0.25, 0.0, 0.1503], ["Ga", 0.0, 0.75, 0.1503], ["In", 0.25, 0.5, 0.1503], ["Ga", 0.5, 0.25, 0.1503], ["In", 0.75, 0.0, 0.1503], ["Ga", 0.5, 0.75, 0.1503], ["In", 0.75, 0.5, 0.1503], ["P", 0.1144, 0.125, 0.1127], ["P", 0.3856, 0.375, 0.1127], ["P", 0.1144, 0.625, 0.1127], ["P", 0.3856, 0.875, 0.1127], ["P", 0.6144, 0.125, 0.1127], ["P", 0.8856, 0.375, 0.1127], ["P", 0.6144, 0.625, 0.1127], ["P", 0.8856, 0.875, 0.1127], ["Ga", 0.0009, 0.001, 0.0763], ["In", 0.259, 0.2458, 0.0735], ["Ga", 0.9947, 0.5037, 0.0781], ["In", 0.2525, 0.7516, 0.0747], ["Ga", 0.5008, 0.0019, 0.0744], ["In", 0.7378, 0.2605, 0.0726], ["Ga", 0.4982, 0.4986, 0.0728], ["In", 0.7524, 0.7458, 0.0761], ["P", 0.1074, 0.3764, 0.0438], ["P", 0.3991, 0.1306, 0.0313], ["P", 0.1198, 0.8839, 0.0364], ["P", 0.3797, 0.6264, 0.0344], ["P", 0.5991, 0.3771, 0.0321], ["P", 0.8814, 0.1196, 0.04], ["P", 0.6112, 0.868, 0.0406], ["P", 0.8821, 0.6161, 0.0386], ["Ga", 0.9909, 0.2585, 0.0078], ["In", 0.269, 0.9913, 0.9978], ["Ga", 0.9849, 0.7647, 0.0069], ["In", 0.2025, 0.5227, 0.004], ["Ga", 0.5098, 0.2147, 0.978], ["In", 0.7545, 0.984, 0.0039], ["Ga", 0.5191, 0.7299, 0.9977], ["In", 0.737, 0.5072, 0.9952], ["O", 0.5988, 0.1031, 0.3928], ["P", 0.0452, 0.8428, 0.8918], ["O", 0.1017, 0.1785, 0.9811], ["P", 0.0024, 0.391, 0.8411], ["P", 0.1554, 0.1615, 0.9439], ["P", 0.7733, 0.4342, 0.8031], ["O", 0.7985, 0.9876, 0.8075], ["O", 0.0688, 0.6192, 0.3977], ["O", 0.3164, 0.435, 0.9721], ["O", 0.063, 0.1361, 0.9166], ["O", 0.0511, 0.5804, 0.9129], ["O", 0.3221, 0.5775, 0.8369], ["O", 0.2156, 0.8481, 0.4236], ["O", 0.9666, 0.5807, 0.7772], ["O", 0.908, 0.4895, 0.4079], ["Sc", 0.9229, 0.1574, 0.8851], ["O", 0.6742, 0.3546, 0.8201], ["O", 0.5372, 0.6859, 0.8849], ["O", 0.3939, 0.9267, 0.3937], ["O", 0.5369, 0.9182, 0.6888], ["O", 0.2923, 0.4075, 0.4663], ["O", 0.4874, 0.0757, 0.5484], ["O", 0.0796, 0.6695, 0.9753], ["P", 0.8162, 0.4339, 0.5368], ["P", 0.7653, 0.2822, 0.9556], ["O", 0.4383, 0.2969, 0.9398], ["P", 0.5772, 0.2659, 0.8035], ["O", 0.8214, 0.7476, 0.7661], ["O", 0.446, 0.9803, 0.7471], ["O", 0.2873, 0.7057, 0.5758], ["O", 0.2821, 0.852, 0.6273], ["O", 0.5027, 0.6755, 0.8102], ["O", 0.7652, 0.4919, 0.5721], ["O", 0.996, 0.9495, 0.8688], ["O", 0.5665, 0.7951, 0.7449], ["Sc", 0.3817, 0.5899, 0.5449], ["P", 0.6009, 0.7303, 0.4306], ["O", 0.565, 0.2837, 0.7642], ["Sc", 0.3912, 0.952, 0.6613], ["O", 0.3204, 0.0546, 0.6966], ["O", 0.4097, 0.6746, 0.5], ["O", 0.4608, 0.2764, 0.8209], ["O", 0.0886, 0.2255, 0.4168], ["O", 0.4006, 0.2425, 0.4967], ["P", 0.6682, 0.7184, 0.8744], ["O", 0.8904, 0.3271, 0.5417], ["O", 0.9965, 0.316, 0.8737], ["P", 0.3251, 0.3708, 0.9371], ["O", 0.5485, 0.1054, 0.4576], ["O", 0.2489, 0.0669, 0.9482], ["O", 0.5771, 0.361, 0.5835], ["O", 0.7614, 0.0478, 0.8675], ["O", 0.4664, 0.6801, 0.9492], ["O", 0.1031, 0.8754, 0.925], ["O", 0.2129, 0.6088, 0.7213], ["O", 0.2602, 0.0123, 0.5172], ["O", 0.4925, 0.0729, 0.948], ["O", 0.6154, 0.7054, 0.4726], ["O", 0.0039, 0.1407, 0.4735], ["O", 0.1757, 0.9006, 0.5696], ["P", 0.4838, 0.869, 0.7233], ["Sc", 0.4222, 0.0632, 0.4919], ["O", 0.196, 0.4377, 0.7667], ["P", 0.3197, 0.0441, 0.7378], ["O", 0.3153, 0.0261, 0.4492], ["P", 0.4463, 0.7369, 0.914], ["O", 0.4193, 0.2186, 0.4147], ["O", 0.1967, 0.2926, 0.5156], ["O", 0.678, 0.1916, 0.9735], ["P", 0.3136, 0.3391, 0.5026], ["P", 0.9873, 0.1558, 0.4332], ["O", 0.9935, 0.6011, 0.4621], ["O", 0.7029, 0.3981, 0.9484], ["O", 0.8797, 0.601, 0.9536], ["Sc", 0.3765, 0.34, 0.7639], ["O", 0.6702, 0.8347, 0.4192], ["P", 0.4844, 0.7617, 0.4807], ["P", 0.2088, 0.4753, 0.7265], ["O", 0.322, 0.1637, 0.755], ["O", 0.1022, 0.5627, 0.5189], ["O", 0.857, 0.1929, 0.8316], ["O", 0.3072, 0.7012, 0.7834], ["O", 0.0417, 0.3342, 0.8077], ["O", 0.8333, 0.3763, 0.7724], ["P", 0.0117, 0.5158, 0.4953], ["O", 0.2265, 0.9578, 0.7498], ["O", 0.4174, 0.5023, 0.781], ["Sc", 0.2146, 0.7694, 0.7463], ["P", 0.4196, 0.0337, 0.5793], ["O", 0.4766, 0.8752, 0.9162], ["O", 0.3955, 0.8938, 0.5719], ["O", 0.3097, 0.4536, 0.906], ["Sc", 0.8357, 0.8848, 0.8513], ["O", 0.0681, 0.5071, 0.8494], ["O", 0.7501, 0.6141, 0.8778], ["O", 0.0832, 0.0978, 0.5506], ["P", 0.6263, 0.4543, 0.5619], ["O", 0.9225, 0.7355, 0.8232], ["O", 0.2744, 0.6004, 0.4345], ["Sc", 0.222, 0.5902, 0.8782], ["O", 0.6427, 0.143, 0.8141], ["P", 0.5146, 0.9442, 0.9517], ["O", 0.631, 0.2844, 0.4252], ["P", 0.5438, 0.1823, 0.4246], ["O", 0.6814, 0.7767, 0.8376], ["Sc", 0.0112, 0.4214, 0.7607], ["O", 0.0449, 0.7811, 0.7671], ["O", 0.0524, 0.4587, 0.9682], ["O", 0.8609, 0.3175, 0.9835], ["O", 0.0113, 0.3909, 0.4826], ["O", 0.455, 0.476, 0.4242], ["Sc", 0.0315, 0.2397, 0.514], ["O", 0.3679, 0.812, 0.7107], ["O", 0.0884, 0.43, 0.7123], ["P", 0.284, 0.9611, 0.416], ["O", 0.6684, 0.6756, 0.9812], ["P", 0.9574, 0.6067, 0.422], ["O", 0.8722, 0.852, 0.9816], ["O", 0.327, 0.7205, 0.8988], ["O", 0.3575, 0.4328, 0.5286], ["O", 0.704, 0.8171, 0.8996], ["P", 0.9405, 0.7129, 0.7816], ["O", 0.2587, 0.4123, 0.401], ["O", 0.8698, 0.2186, 0.4273], ["O", 0.3198, 0.408, 0.7155], ["O", 0.4634, 0.7568, 0.438], ["O", 0.2168, 0.2804, 0.9325], ["O", 0.9799, 0.0281, 0.4174], ["O", 0.7192, 0.5522, 0.7972], ["P", 0.3209, 0.4765, 0.4308], ["O", 0.6206, 0.6294, 0.4043], ["O", 0.8765, 0.7113, 0.4191], ["O", 0.1049, 0.7452, 0.8686], ["O", 0.5544, 0.566, 0.556], ["P", 0.0135, 0.5731, 0.9517], ["O", 0.2057, 0.0417, 0.3912], ["O", 0.8778, 0.5306, 0.5143], ["P", 0.7656, 0.0972, 0.8285], ["P", 0.282, 0.8314, 0.588], ["O", 0.4868, 0.8828, 0.4946], ["O", 0.2866, 0.0855, 0.5791], ["Sc", 0.7791, 0.7594, 0.9476], ["O", 0.4592, 0.0414, 0.6171], ["O", 0.9181, 0.7787, 0.8973], ["P", 0.387, 0.612, 0.8027], ["O", 0.6851, 0.4117, 0.5232], ["O", 0.6444, 0.9146, 0.9589], ["O", 0.4339, 0.8878, 0.9805], ["Sc", 0.9408, 0.6268, 0.867], ["P", 0.195, 0.0297, 0.5509], ["O", 0.8681, 0.4491, 0.8354], ["Sc", 0.6531, 0.7138, 0.7853], ["O", 0.8214, 0.2209, 0.924]]}, "definitions": "The barrier for holes is the channel's valence edge less the insulator's, and that for electrons is the insulator's conduction edge less the channel's. By our own rule, the glass's valence edge passes over one filled level for every 20 anions, which in oxides usually puts it 0.2 to 0.7 eV under the highest, and with nitrogen can put it further. Its conduction edge passes over up to as many empty levels that are spread over fewer than ten atoms.", "run_times": ["r²SCAN and HSE06 on the channel's crystal in our DFT code (8 atoms): 85 s on 16 vCPUs (Intel Xeon).", "melt, quench and vibrations of the glass with PET-MAD, 6 runs (109 atoms): 4,209 to 4,578 s each on 4 vCPUs (AMD EPYC).", "r²SCAN relaxation of the glass in our DFT code, 5 runs (109 atoms): 296 to 672 s each on 16 vCPUs (AMD EPYC, Intel Xeon).", "levels of the glass in our DFT code, once with HSE06 and twice with dielectric-dependent PBE0, 5 runs (109 atoms): 243 to 1,082 s each on 16 vCPUs (AMD EPYC, Intel Xeon).", "r²SCAN relaxation of the glass in our DFT code, with no result: 1,463 s on 16 vCPUs (AMD EPYC).", "melt and quench of the insulator on the channel with PET-MAD, 10 runs (241 atoms): 596 to 1,929 s each on 16 vCPUs (AMD EPYC, Intel Xeon).", "r²SCAN relaxation of the stack in our DFT code, 10 runs (241 atoms): 259 to 585 s each on 16 vCPUs (AMD EPYC, Intel Xeon)."]}